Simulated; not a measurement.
{"formula": "MnNi4In", "space_group": "F-43m", "property": "electric field gradients and quadrupole couplings", "method": {"name": "r²SCAN", "program": "our DFT code", "known_error": "In our tests on 74 crystals, none a known magnet or with a U, 83 quadrupole couplings lay typically 10% from the measured ones, but small ones can be far off, and in four salts with nearly degenerate d orbitals Fe's Mössbauer splittings were mostly 1.6 to 3 times too large."}, "notes": ["The gradients are for atoms at rest. Vzz is the tensor's principal value of largest size. A coupling is the size of eQVzz/h, for the isotope's tabulated quadrupole moment Q (Stone, IAEA, INDC(NDS)-0833, 2021).", "Spin–orbit coupling is left out, which can move the gradients at and beside In. In our tests it moved some heavy elements' by next to nothing, and Bi's in Bi₂Se₃ by over half.", "The gradient at Ni is less sure than the known error says. In our repeats of gradients over 0.3 × 10²¹ V/m² that passed our other checks, our DFT code's and VASP's sizes differed by over a quarter at 17 of 48 sites of Ni and 12 of 44 of Ir, against 4% of all others.", "The gradients are those of the magnetic state, whose order, uneven filling of the orbitals or slight distortion can give a site a gradient or an asymmetry that the structure's symmetry forbids. Where it makes a site's atoms differ, the largest is given. An NQR line leaves out the hyperfine field of that order, which would split it.", "The remaining notes are on the crystal's structure and ground state.", "r²SCAN can give a metal moments that are too large, or that the real one lacks, and can choose the wrong order."], "values": {"sites": {"Mn": {"Vzz_1e21_V_per_m2": 0.0}, "Ni": {"Vzz_1e21_V_per_m2": -2.85, "asymmetry": 0.0, "Vzz_axis": "along ⟨111⟩", "isotope": "61Ni", "quadrupole_coupling_size_MHz": 11.2, "highest_NQR_line_MHz": 5.58}, "In": {"Vzz_1e21_V_per_m2": 0.0}}}, "structure": {"cell": {"a": 6.734}, "sites": [["Mn", "4a", 0, 0, 0], ["Ni", "16e", 0.625, 0.625, 0.625], ["In", "4c", 0.25, 0.25, 0.25]], "relaxed_in": "r²SCAN", "starting_structure": "a calculated one from the Alexandria database"}, "ground_state": {"method": "r²SCAN", "program": "our DFT code", "energy_above_hull_meV_per_atom": 77, "magnetic_order": "ferromagnetic"}, "notes_on_the_results": {"notes": ["Among the atoms of Ni, Vzz lies along 4 different directions.", "By Löwdin's projections, Ni's d orbitals hold 8.89 electrons, and dxy + dx²−y² − (dxz + dyz)/2 − dz² is +0.08, with z along the axis of Vzz. These counts move charge from anions to cations, so they compare only between sites with like neighbours, and to about 0.03 electron. A positive imbalance makes Vzz more positive, but uneven p orbitals, which aren't counted, often outweigh it."]}, "run_times": {"this_property": ["Our DFT code, r²SCAN single point with electric field gradients, 2 runs (6 atoms, spin-polarised): 65 s (14×14×14 k-mesh) and 1.7 min (17×17×17 k-mesh) on 4 vCPUs (AMD EPYC).", "Our DFT code, r²SCAN single point (6 atoms, 11×11×11 k-mesh, spin-polarised): 53 s on 4 vCPUs (AMD EPYC).", "Together these used 15 vCPU-minutes."]}}